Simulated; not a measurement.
{"series": "A vacancy of O (3-fold in the interior), in a stack of monoclinic HfO₂(010) between W(110) electrodes with 5.6 more O per nm², by its depth", "what_changes": "its depth", "about": "These values are gathered from the members' own records, and the series may have further members that aren't given here. A pair of members is compared in the methods that have both. The methods disagree on it if two put it in opposite orders, each by more than any stated margin, and it's otherwise too close to tell if one is within that margin. Signs are counted likewise. A percentage is null where the mean size is within the margin. Agreement between methods doesn't show that they're right.", "quantities": [{"quantity": "the formation energy at the electrode's Fermi level, with atoms from their elements, in eV", "methods_and_checks": ["Plane-wave PAW DFT, with waves that fade out about a cutoff of 510 eV and end at 561, a shifted 2×2×1 k-mesh and 0.2 eV of Gaussian smearing, extrapolated to none. The meta-GGA r²SCAN relaxed all the atoms, and so did the screened hybrid HSE06 for a defect that was put over 3.5 Å into the oxide. The other values, with the meta-GGA LAK's and the GGA PBEsol's, are single points on r²SCAN's structures. Each functional's last run had a search for lower electronic states, and a free spin unless a note says otherwise. A hybrid gives the oxide the widest gap of these, and is the least suited to the metal. Against 10 measured barriers for electrons, in stacks with stoichiometric interfaces, HSE06 was 1.34 eV off on average (42% of their size), mostly too low. That failed our check, as it did no better between like cases than predicting no change. Against 8 measured barriers for electrons, in stacks with oxidised interfaces, HSE06 was 0.80 eV off on average (25% of their size), mostly too low. That failed our check, as it did no better between like cases than predicting no change. A defect's shift of the barrier had the measured sign in 9 of 9 cases in HSE06, as a median over sites, though 7 of those medians were under 0.1 eV. No formation energy or size of a shift was checked. The cell is neutral, so any charge on the defect comes from the electrodes, whose Fermi level sets it. Every value is for this cell's 9.4 × 10¹³ defects per cm², with no correction to a lone defect. Inside the oxide that density favours smaller charges, lowers a positive defect's levels and raises a negative one's. No value has vibrations or temperature."], "members": [{"member": "1.8 Å from the electrode's outer plane at interface 1, where O79 had two Hf and two W", "note": "In r²SCAN the bonding also changed over 5 Å from the defect (W65–O246), which is particular to this model, and the bands' shifts include that dipole. Atoms there moved by up to 0.7 Å, so in another cell the energy could differ by half an eV or more. The barrier's shift is this form's, and not the defect's in general. In r²SCAN another form, in which no atom has left its site, is 0.09 eV higher, and at this cell's density shifts it by −0.02 eV instead of +0.21.", "HSE06": 4.69, "LAK": 4.61, "r²SCAN": 4.79, "PBEsol": 4.57}, {"member": "3.9 Å from the electrode's outer plane at interface 1, in the monoclinic HfO₂, where O93 had three Hf", "note": "In HSE06 and r²SCAN the bonding also changed over 5 Å from the defect (W1–O238, Hf86–O246 and W62–O246), which is particular to this model, and the bands' shifts include that dipole. Atoms there moved by up to 0.8 Å, so in another cell the energy could differ by half an eV or more. The barrier's shift is this form's, and not the defect's in general. In r²SCAN another form, in which no atom has left its site, is 0.09 eV higher, and at this cell's density shifts it by −0.06 eV instead of +0.11.", "HSE06": 5.59, "LAK": 5.88, "r²SCAN": 5.84}, {"member": "6.5 Å from the electrode's outer plane at interface 1, in the monoclinic HfO₂, where O119 had three Hf", "note": "Its charge state is 0 in HSE06 and LAK and +1 in r²SCAN. In HSE06 charge +1 is as low, within 0.01 eV, and may well be the lower for a lone defect. In LAK charge +1 is only 0.03 eV higher, and may well be the lower for a lone defect. In r²SCAN charge 0 is only 0.01 eV higher.", "HSE06": 6.49, "LAK": 6.68, "r²SCAN": 6.76}, {"member": "9.0 Å from the electrode's outer plane at interface 1, in the monoclinic HfO₂, where O142 had three Hf", "note": "Its charge state is 0 in HSE06, LAK and r²SCAN. In HSE06 charge +1 is only 0.03 eV higher, and may well be the lower for a lone defect. In LAK charge +1 is only 0.06 eV higher, and may well be the lower for a lone defect. In r²SCAN charge +1 is only 0.03 eV higher, and may well be the lower for a lone defect.", "HSE06": 6.57, "LAK": 6.77, "r²SCAN": 6.85}, {"member": "9.1 Å from the electrode's outer plane at interface 2, in the monoclinic HfO₂, where O178 had three Hf", "note": "Its charge state is +1 in HSE06, LAK and r²SCAN. In HSE06 charge 0 is only 0.07 eV higher. In LAK charge 0 is as low, within 0.01 eV. In r²SCAN charge 0 is only 0.06 eV higher.", "HSE06": 6.5, "LAK": 6.76, "r²SCAN": 6.79}, {"member": "7.3 Å from the electrode's outer plane at interface 2, in the monoclinic HfO₂, where O188 had three Hf", "note": "Its charge state is +1 in HSE06, LAK and r²SCAN. In HSE06 charge 0 is only 0.10 eV higher. In LAK charge 0 is only 0.03 eV higher. In r²SCAN charge 0 is only 0.09 eV higher.", "HSE06": 6.42, "LAK": 6.66, "r²SCAN": 6.71}, {"member": "4.6 Å from the electrode's outer plane at interface 2, in the monoclinic HfO₂, where O212 had three Hf", "note": "Its charge state is +1 in HSE06, LAK and r²SCAN.", "HSE06": 6.11, "LAK": 6.31, "r²SCAN": 6.39}, {"member": "1.9 Å from the electrode's outer plane at interface 2, where O241 had two Hf and one W", "HSE06": 4.27, "LAK": 4.46, "r²SCAN": 4.68, "PBEsol": 4.53}], "agreement": {"margin": 0.05, "all methods": {"on_each_member's_sign": {"agree": 8, "disagree": 0}, "on_each_pair's_order": {"agree": 24, "disagree": 0, "too_close_to_tell": 4}}, "LAK against HSE06": {"on_each_member's_sign": {"agree": 8, "disagree": 0}, "on_each_pair's_order": {"agree": 25, "disagree": 0, "too_close_to_tell": 3}, "mean_difference": 0.186, "mean_absolute_difference_as_percent_of_the_mean_size": 3.5, "mean_absolute_difference_in_changes_between_members_as_percent_of_their_mean_size": 11.0}, "r²SCAN against HSE06": {"on_each_member's_sign": {"agree": 8, "disagree": 0}, "on_each_pair's_order": {"agree": 26, "disagree": 0, "too_close_to_tell": 2}, "mean_difference": 0.271, "mean_absolute_difference_as_percent_of_the_mean_size": 4.7, "mean_absolute_difference_in_changes_between_members_as_percent_of_their_mean_size": 8.6}, "PBEsol against HSE06": {"on_each_member's_sign": {"agree": 2, "disagree": 0}, "on_each_pair's_order": {"agree": 0, "disagree": 0, "too_close_to_tell": 1}, "mean_difference": 0.07, "mean_absolute_difference_as_percent_of_the_mean_size": 4.2, "mean_absolute_difference_in_changes_between_members_as_percent_of_their_mean_size": 90.5}}}, {"quantity": "the shift of the electron barrier at the nearer interface, in eV", "methods_and_checks": ["Plane-wave PAW DFT, with waves that fade out about a cutoff of 510 eV and end at 561, a shifted 2×2×1 k-mesh and 0.2 eV of Gaussian smearing, extrapolated to none. The meta-GGA r²SCAN relaxed all the atoms, and so did the screened hybrid HSE06 for a defect that was put over 3.5 Å into the oxide. The other values, with the meta-GGA LAK's and the GGA PBEsol's, are single points on r²SCAN's structures. Each functional's last run had a search for lower electronic states, and a free spin unless a note says otherwise. A hybrid gives the oxide the widest gap of these, and is the least suited to the metal. Against 10 measured barriers for electrons, in stacks with stoichiometric interfaces, HSE06 was 1.34 eV off on average (42% of their size), mostly too low. That failed our check, as it did no better between like cases than predicting no change. Against 8 measured barriers for electrons, in stacks with oxidised interfaces, HSE06 was 0.80 eV off on average (25% of their size), mostly too low. That failed our check, as it did no better between like cases than predicting no change. A defect's shift of the barrier had the measured sign in 9 of 9 cases in HSE06, as a median over sites, though 7 of those medians were under 0.1 eV. No formation energy or size of a shift was checked. The cell is neutral, so any charge on the defect comes from the electrodes, whose Fermi level sets it. Every value is for this cell's 9.4 × 10¹³ defects per cm², with no correction to a lone defect. Inside the oxide that density favours smaller charges, lowers a positive defect's levels and raises a negative one's. No value has vibrations or temperature."], "members": [{"member": "1.8 Å from the electrode's outer plane at interface 1, where O79 had two Hf and two W", "note": "In r²SCAN the bonding also changed over 5 Å from the defect (W65–O246), which is particular to this model, and the bands' shifts include that dipole. Atoms there moved by up to 0.7 Å, so in another cell the energy could differ by half an eV or more. The barrier's shift is this form's, and not the defect's in general. In r²SCAN another form, in which no atom has left its site, is 0.09 eV higher, and at this cell's density shifts it by −0.02 eV instead of +0.21.", "HSE06": 0.24, "LAK": 0.23, "r²SCAN": 0.21, "PBEsol": 0.18}, {"member": "3.9 Å from the electrode's outer plane at interface 1, in the monoclinic HfO₂, where O93 had three Hf", "note": "In HSE06 and r²SCAN the bonding also changed over 5 Å from the defect (W1–O238, Hf86–O246 and W62–O246), which is particular to this model, and the bands' shifts include that dipole. Atoms there moved by up to 0.8 Å, so in another cell the energy could differ by half an eV or more. The barrier's shift is this form's, and not the defect's in general. In r²SCAN another form, in which no atom has left its site, is 0.09 eV higher, and at this cell's density shifts it by −0.06 eV instead of +0.11.", "HSE06": -0.13, "LAK": 0.12, "r²SCAN": 0.11}, {"member": "1.9 Å from the electrode's outer plane at interface 2, where O241 had two Hf and one W", "HSE06": -0.11, "LAK": -0.1, "r²SCAN": -0.09, "PBEsol": -0.08}], "agreement": {"margin": 0.02, "all methods": {"on_each_member's_sign": {"agree": 2, "disagree": 1}, "on_each_pair's_order": {"agree": 2, "disagree": 0, "too_close_to_tell": 1}}, "LAK against HSE06": {"on_each_member's_sign": {"agree": 2, "disagree": 1}, "on_each_pair's_order": {"agree": 2, "disagree": 0, "too_close_to_tell": 1}, "mean_difference": 0.0833, "mean_absolute_difference_as_percent_of_the_mean_size": 56.2, "mean_absolute_difference_in_changes_between_members_as_percent_of_their_mean_size": 70.3}, "r²SCAN against HSE06": {"on_each_member's_sign": {"agree": 2, "disagree": 1}, "on_each_pair's_order": {"agree": 2, "disagree": 0, "too_close_to_tell": 1}, "mean_difference": 0.0767, "mean_absolute_difference_as_percent_of_the_mean_size": 60.4, "mean_absolute_difference_in_changes_between_members_as_percent_of_their_mean_size": 73.0}, "PBEsol against HSE06": {"on_each_member's_sign": {"agree": 2, "disagree": 0}, "on_each_pair's_order": {"agree": 1, "disagree": 0}, "mean_difference": -0.015, "mean_absolute_difference_as_percent_of_the_mean_size": 25.7, "mean_absolute_difference_in_changes_between_members_as_percent_of_their_mean_size": 25.7}}}]}